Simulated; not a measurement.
{"formula": "Ag2CoBr4", "space_group": "I-42m", "property": "Bader charges", "method": {"name": "r²SCAN+U+rVV10 (U = 2.3 eV on Co), with Bader's analysis of the density", "program": "our DFT code", "known_error": "In our tests on over 100 crystals, our DFT code's and VASP's mean charges of an element differed by 0.01 e in the median, and by about 0.3 e at most, in perchlorates, where our DFT code's match a calculation with all the electrons."}, "notes": ["A Bader charge is not an oxidation state: in a salt it's usually smaller, and in an alloy it also counts how the atoms share the space.", "Our own script averages the atoms' charges, and gives any maximum of the density on a bond between two like atoms of a non-metal or metalloid to those atoms.", "The remaining notes are on the crystal's structure and ground state.", "In our tests on five chlorides and bromides, the gap in r²SCAN with a U was up to 1.5 eV too narrow.", "r²SCAN+U+rVV10 can choose the wrong magnetic order, or give one to a crystal that really has none."], "caution": "The crystal's structure or ground state is in some doubt; see the notes after the results.", "values": {"mean_charges_e": {"Ag": 0.52, "Co": 1.08, "Br": -0.53}, "mean_basin_volumes_Å3": {"Ag": 21.6, "Co": 13.1, "Br": 32.0}}, "structure": {"cell": {"a": 6.871, "c": 7.975}, "sites": [["Ag", "4c", 0, 0.5, 0], ["Co", "2a", 0, 0, 0], ["Br", "8i", 0.2157, 0.2157, 0.1555]], "relaxed_in": "r²SCAN+U+rVV10 (U = 2.3 eV on Co)", "starting_structure": "a calculated one from the Alexandria database"}, "ground_state": {"method": "r²SCAN+U+rVV10", "program": "our DFT code", "energy_above_hull_meV_per_atom": 63, "magnetic_order": "antiferromagnetic"}, "notes_on_the_results": {"notes": ["The basins leave out 2% of the cell, where the density is under 0.001 electrons per bohr³.", "The remaining notes are on the crystal's structure and ground state.", "The crystal's relaxation moved far from the starting structure."]}, "run_times": {"this_property": ["Our DFT code, r²SCAN+U+rVV10 single point with Bader charges (14 atoms, 96 k-points, spin-polarised): 32 s on 16 vCPUs (Intel Xeon)."]}}